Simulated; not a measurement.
{"formula": "YNiPuO6", "space_group": "P-31c", "property": "Bader charges", "method": {"name": "r²SCAN+U (U = 2.4 eV on Ni and 1 eV on Pu), with Bader's analysis of the density", "program": "our DFT code", "known_error": "In our tests on over 100 crystals, our DFT code's and VASP's mean charges of an element differed by 0.01 e in the median, and by about 0.3 e at most, in perchlorates, where our DFT code's match a calculation with all the electrons."}, "notes": ["A Bader charge is not an oxidation state: in a salt it's usually smaller, and in an alloy it also counts how the atoms share the space.", "Our own script averages the atoms' charges, and gives any maximum of the density on a bond between two like atoms of a non-metal or metalloid to those atoms.", "The values leave out spin–orbit coupling.", "The remaining notes are on the crystal's structure and ground state.", "In our tests on oxides, the gap in r²SCAN with a U missed measured ones by 0.5 eV on average, and was about as often too wide as too narrow.", "With spin–orbit coupling a gap in r²SCAN+U is usually too narrow, so it needn't be nearer the real one than the gap without.", "r²SCAN+U can choose the wrong magnetic order, or give one to a crystal that really has none."], "caution": "The crystal's structure or ground state is in some doubt; see the notes after the results.", "structure": {"cell": {"a": 5.217, "c": 9.931}, "sites": [["Y", "2b", 0, 0, 0], ["Ni", "2c", "1/3", "2/3", 0.25], ["Pu", "2d", "2/3", "1/3", 0.25], ["O", "12i", 0.0085, 0.3547, 0.6373]], "relaxed_in": "r²SCAN+U (U = 2.4 eV on Ni and 1 eV on Pu)", "starting_structure": "a calculated one from the Alexandria database"}, "values": {"mean_charges_e": {"Y": 2.33, "Ni": 1.35, "Pu": 2.76, "O": -1.07}, "mean_basin_volumes_Å3": {"Y": 12.8, "Ni": 8.7, "Pu": 12.8, "O": 13.8}}, "ground_state": {"method": "r²SCAN+U", "program": "our DFT code", "energy_above_hull_meV_per_atom": 126, "magnetic_order": "antiferromagnetic"}, "notes_on_the_results": {"notes": ["The remaining notes are on the crystal's structure and ground state.", "The ground state's moments on plutonium are the spins alone, without the orbital moments that spin–orbit coupling brings. The real moments on plutonium, and their order, may be quite different, or they may vanish."]}, "run_times": {"this_property": ["Our DFT code, r²SCAN+U single point with Bader charges (18 atoms, 196 k-points, spin-polarised): 50 s on 16 vCPUs (Intel Xeon)."]}}